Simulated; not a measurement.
{"formula": "Tl2Te3", "space_group": "Cc", "property": "electric field gradients and quadrupole couplings", "method": {"name": "r²SCAN+rVV10", "program": "dft", "known_error": "In our tests on 74 crystals, 83 quadrupole couplings of various elements lay typically 10% from the measured ones, and within 25% four times in five, though small ones can be far off."}, "notes": ["The gradients are for atoms at rest. Vzz is the tensor's principal value of largest size. A site's number counts its element's sites in the structure's order.", "Spin–orbit coupling is left out, which can move the gradients at and beside Tl and Te. In our tests it moved some heavy elements' by next to nothing, and Bi's in Bi₂Se₃ by over half.", "We haven't compared a gradient at Tl1 and Tl2 with measurement, so the known error doesn't cover it.", "The remaining notes are on the crystal's structure and ground state.", "Without spin–orbit coupling, a narrow gap in r²SCAN+rVV10 of a compound of Sb, Te, Hg or Tl can be too wide as well as too narrow.", "With spin–orbit coupling a gap in r²SCAN+rVV10 is usually too narrow, so it needn't be nearer the real one than the gap without."], "caution": "Some of these results are doubtful; see the notes after them.", "structure": {"cell": {"a": 12.005, "b": 6.732, "c": 10.298, "beta": 123}, "sites": [["Tl", "4a", 0, 0.0127, 0], ["Tl", "4a", 0.0747, 0.4112, 0.7403], ["Te", "4a", 0.266, 0.2326, 0.5206], ["Te", "4a", 0.2852, 0.3537, 0.1375], ["Te", "4a", 0.3308, 0.0511, 0.8013]], "relaxed_in": "r²SCAN+rVV10", "starting_structure": "a calculated one from the Materials Project"}, "values": {"sites": {"Tl1": {"Vzz_1e21_V_per_m2": -11.5, "asymmetry": 0.9}, "Tl2": {"Vzz_1e21_V_per_m2": 6.65, "asymmetry": 0.8}, "Te1": {"Vzz_1e21_V_per_m2": -49.2, "asymmetry": 0.64, "Vzz_axis": "at 89° to its shortest bond (to Te)"}, "Te2": {"Vzz_1e21_V_per_m2": 77.8, "asymmetry": 0.07, "Vzz_axis": "towards a neighbouring Te"}, "Te3": {"Vzz_1e21_V_per_m2": 64.3, "asymmetry": 0.67, "Vzz_axis": "towards a neighbouring Te"}}}, "ground_state": {"method": "r²SCAN+rVV10", "program": "dft", "energy_above_hull_meV_per_atom": 43, "magnetic_order": "none"}, "notes_on_the_results": {"notes": ["By Löwdin's projections, Te1's p orbital along the axis of Vzz holds 1.63 electrons, and the two across it 1.24 each on average; Te2's p orbital along the axis of Vzz holds 0.99 electrons, and the two across it 1.57 each on average; Te3's p orbital along the axis of Vzz holds 1.04 electrons, and the two across it 1.52 each on average. These counts move charge from anions to cations, so they compare only between sites with like neighbours, and to about 0.03 electron. In our tests such counts followed large changes of a gradient, but not always those of about 10%.", "Where the asymmetry is near 1, Vzz's sign and axis say little.", "The remaining notes are on the crystal's structure and ground state.", "The crystal lies 43 meV per atom above another structure of this formula, one from the Materials Project in space group C2/c."]}, "run_times": {"this_property": ["r²SCAN+rVV10 single point with electric field gradients (10 atoms, 108 k-points): 19 s on 16 vCPUs (AMD EPYC).", "r²SCAN+rVV10 single point (10 atoms, 108 k-points): 23 s on 16 vCPUs (AMD EPYC).", "Together these used 11 vCPU-minutes."]}}